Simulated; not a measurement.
{"formula": "BaCaYSbO6", "space_group": "F-43m", "property": "relaxed structure and formation energy", "method": {"name": "r²SCAN", "program": "dft", "known_error": "On oxides and halides in our tests, it missed measured formation enthalpies by 0.07 eV per atom and volumes by 1% on average. Its competing phases and elements may have used any of our builds. Put on one zero, their energies agreed within 0.13 meV per atom in nine of ten, but about one magnetic run in fifty ended in another state."}, "notes": ["A learned potential took the relaxation's first steps, and DFT finished it. No distortion of lower symmetry was looked for, except any that an order of spins or orbitals brings, so the crystal may be unstable against one.", "The values with spin–orbit coupling rest on a further run, with no atom moved. All the others leave it out.", "The hull is built from a list of measured and predicted phases of these elements, in the same method. Most of those were relaxed by a learned potential and then loosely by DFT, which in a few left the potential's cell as it was.", "In our tests the cohesive energies of 22 transition metals missed by 0.4 eV per atom on average, and a compound carries its elements' errors in proportion.", "Our list of phases has no other structure of this formula, so none was compared.", "The relaxed crystal is itself among the listed phases, one from the Materials Project.", "The gap in r²SCAN is typically 20 to 30% too narrow, by our tests."], "structure": {"cell": {"a": 8.337}, "sites": [["Ba", "4a", 0, 0, 0], ["Ca", "4b", 0.5, 0.5, 0.5], ["Y", "4c", 0.25, 0.25, 0.25], ["Sb", "4d", 0.75, 0.75, 0.75], ["O", "24g", 0.5134, 0.25, 0.25]], "relaxed_in": "r²SCAN", "before_relaxation": {"source": "a calculated one from the Materials Project", "space_group": "F-43m", "cell": {"a": 8.429}, "sites": [["Ba", "4a", 0, 0, 0], ["Ca", "4b", 0.5, 0.5, 0.5], ["Y", "4c", 0.25, 0.25, 0.25], ["Sb", "4d", 0.75, 0.75, 0.75], ["O", "24g", 0.513, 0.25, 0.25]]}}, "values": {"formation_energy_eV_per_atom": -2.844, "energy_above_hull_meV_per_atom": 105, "cohesive_energy_eV_per_atom": 5.63, "band_gap_eV": 4.45, "gap_is_direct": true, "least_direct_gap_eV": 4.45, "density_g_per_cm3": 5.55, "volume_Å3_per_atom": 14.49, "magnetic_order": "none", "formation_energy_with_spin_orbit_eV_per_atom": -2.84, "band_gap_with_spin_orbit_eV": 4.45, "least_direct_gap_with_spin_orbit_eV": 4.45, "dimensions_of_bonding": 3, "is_polar": false, "nearest_neighbours_Å": {"Sb–O": 1.97, "Y–O": 2.2, "Ba–O": 2.95, "Ca–O": 2.95}, "neighbours": {"Ba": "12 O at 2.95 Å [BaO₁₂ cuboctahedron]", "Ca": "12 O at 2.95 Å [CaO₁₂ cuboctahedron]", "Y": "6 O at 2.20 Å [YO₆ octahedron]", "Sb": "6 O at 1.97 Å [SbO₆ octahedron]", "O": "1 Sb at 1.97 Å, 1 Y at 2.20 Å, 2 Ca at 2.95 Å and 2 Ba at 2.95 Å"}, "shortest_distances_of_other_pairs_Å": {"Ba–Y": 3.61, "Ba–Sb": 3.61, "Ca–Y": 3.61, "Ca–Sb": 3.61}, "lowest_mixture_of_other_formulas": [{"formula": "Ba2YSbO6", "space_group": "Fm-3m", "share_of_atoms": 0.5, "formation_energy_eV_per_atom": -2.953, "structure_is_from": "the Materials Project"}, {"formula": "Ca2YSbO6", "space_group": "P2_1/c", "share_of_atoms": 0.5, "formation_energy_eV_per_atom": -2.945, "structure_is_from": "our own calculations"}], "energy_above_that_mixture_meV_per_atom": 105}, "notes_on_the_results": {"notes": ["Through its 12 O, Ba shares faces with 6 Ca, 4 Y and 4 Sb, and corners with 12 Ba. Through its 12 O, Ca shares faces with 6 Ba, 4 Y and 4 Sb, and corners with 12 Ca. Through its 6 O, Y shares faces with 4 Ba and 4 Ca, and corners with 6 Sb. Through its 6 O, Sb shares faces with 4 Ba and 4 Ca, and corners with 6 Y.", "The formation energy is relative to bcc Ba, fcc Ca, hcp Y (ferromagnetic in r²SCAN, unlike the real metal; the moments lower that metal by about 40 meV per Y atom), rhombohedral Sb and O₂ molecules.", "No moments survive from a start with parallel spins.", "The band gap is direct, at Γ."]}, "run_times": {"relaxation_and_ground_state": ["The learned potential PET-MAD, first guess at the structure, which DFT may not use (10 atoms): 11 s on 4 vCPUs (AMD EPYC).", "r²SCAN single point, 3 runs (10 atoms): from 7 s (4×4×4 k-mesh) to 10 s (7×7×7 k-mesh) on 4 vCPUs (AMD EPYC), summing to 25 s.", "r²SCAN relaxation (10 atoms, 4×4×4 k-mesh, 4 steps): 9 s on 4 vCPUs (AMD EPYC).", "r²SCAN single point with band energies, 2 runs (10 atoms, 4×4×4 k-mesh): 6 s (bands at 2 k-points) and 11 s (bands at 32 k-points) on 4 vCPUs (AMD EPYC).", "r²SCAN+SOC single point with band energies (10 atoms, 4×4×4 k-mesh, bands at 7 k-points): 14 s on 4 vCPUs (AMD EPYC).", "Together these used 5.1 vCPU-minutes."]}}